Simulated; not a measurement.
{"formula": "C4H4Br2O4", "space_group": "P2_1/c", "property": "band gap", "method": {"name": "HSE06, without phonons or spin–orbit coupling, but for the values that name the coupling", "program": "dft", "known_error": "In our tests on crystals of molecules or rare-gas atoms, HSE06's gap was 2 to 4.6 eV narrower than our G₀W₀'s and 3.8 narrower than one measured band gap, though 0.3 above one edge of absorption."}, "notes": ["HSE06's band edges were sought on its k-mesh, at points where the ground state's bands lie at or near their edges, and where its own levels pointed to a narrower gap. So a place that symmetry doesn't fix is usually taken from those bands, and is only rough.", "Coordinates of k are in the reciprocal axes of the conventional cell."], "structure": {"cell": {"a": 12.589, "b": 5.967, "c": 10.054, "beta": 112.01}, "sites": [["C", "4e", 0.1407, 0.1344, 0.3138], ["C", "4e", 0.1473, 0.6308, 0.5792], ["C", "4e", 0.252, 0.0256, 0.323], ["C", "4e", 0.2543, 0.5108, 0.6755], ["H", "4e", 0.0429, 0.168, 0.4186], ["H", "4e", 0.0559, 0.6811, 0.3818], ["H", "4e", 0.2652, 0.1444, 0.1252], ["H", "4e", 0.2661, 0.6281, 0.8855], ["O", "4e", 0.0806, 0.2396, 0.2078], ["O", "4e", 0.0868, 0.734, 0.6287], ["O", "4e", 0.1182, 0.0997, 0.429], ["O", "4e", 0.129, 0.607, 0.4431], ["Br", "4e", 0.3747, 0.2298, 0.4343], ["Br", "4e", 0.3841, 0.701, 0.6858]], "relaxed_in": "r²SCAN+rVV10", "starting_structure": "a measured one from the Crystallography Open Database"}, "values": {"band_gap_eV": 4.97, "gap_type": "indirect, but nearly direct", "valence_top_at": "Γ", "conduction_bottom_at": "near k = (0.33, 0, −0.17)", "least_direct_gap_eV": 4.98, "least_direct_gap_at": "Γ", "band_gap_with_spin_orbit_eV": 4.94}, "ground_state": {"method": "r²SCAN+rVV10", "program": "dft", "energy_above_hull_meV_per_atom": 145, "band_gap_eV": 3.92, "magnetic_order": "none"}, "notes_on_the_results": {"notes": ["At their nearest, the two edges' k-points lie 0.17 Å⁻¹ apart.", "The gap with spin–orbit coupling is HSE06's, less the 0.03 eV that the coupling takes from the gap in r²SCAN on this structure.", "The remaining notes are on the crystal's structure and ground state.", "Its volume ends 6% smaller than in the measured structure from which it began. The calculation leaves out thermal and zero-point expansion.", "Another structure of this formula, a measured one (COD 2207889) in space group C2/c, lies 12 meV per atom below the crystal."]}, "run_times": {"this_property": ["HSE06 single point with band energies (56 atoms, 12 k-points, bands at 7 k-points): 43 s on 32 vCPUs (Intel Xeon).", "r²SCAN single point, 2 runs (56 atoms): 9 s (12 k-points) and 25 s (60 k-points) on 16 vCPUs (Intel Xeon).", "r²SCAN single point with band energies, 2 runs (56 atoms, 12 k-points): 16 s (bands at 17 k-points) and 37 s (bands at 56 k-points) on 16 vCPUs (Intel Xeon).", "r²SCAN+SOC single point with band energies (56 atoms, 12 k-points, with a search for the band edges over many further k-points): 67 s on 16 vCPUs (Intel Xeon).", "Together these used 64 vCPU-minutes.", "Of these, the runs added for a study of the band edges with spin–orbit coupling (methods run: r²SCAN, r²SCAN+SOC) used 41 vCPU-minutes.", "A calculation may also rest on runs that weren't added for it."]}}